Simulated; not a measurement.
{"formula": "Ba5Cd2As4O2", "space_group": "C2/m", "property": "electric field gradients and quadrupole couplings", "method": {"name": "r²SCAN+rVV10", "program": "dft", "known_error": "In our tests on 74 crystals, 83 quadrupole couplings of various elements lay typically 10% from the measured ones, and within 25% four times in five, though small ones can be far off."}, "notes": ["The gradients are for atoms at rest. Vzz is the tensor's principal value of largest size. A coupling is the size of eQVzz/h, for the isotope's tabulated quadrupole moment Q (Stone, IAEA, INDC(NDS)-0833, 2021). A site's number counts its element's sites in the structure's order."], "caution": "Some of these results are doubtful; see the notes after them.", "structure": {"cell": {"a": 16.83, "b": 4.657, "c": 11.72, "beta": 131.87}, "sites": [["Ba", "2a", 0, 0, 0], ["Ba", "4i", 0.0267, 0, 0.7036], ["Ba", "4i", 0.2827, 0, 0.6463], ["Cd", "4i", 0.2641, 0, 0.1261], ["As", "4i", 0.3583, 0, 0.002], ["As", "4i", 0.4041, 0, 0.4383], ["O", "4i", 0.132, 0, 0.3113]], "relaxed_in": "r²SCAN+rVV10", "starting_structure": "a guess, made by putting other elements into another crystal's structure, and relaxing or resizing it with learned potentials"}, "values": {"sites": {"Ba1": {"Vzz_1e21_V_per_m2": -12.2, "asymmetry": 0.02, "isotope": "137Ba", "quadrupole_coupling_size_MHz": 69.7, "highest_NQR_line_MHz": 34.9}, "Ba2": {"Vzz_1e21_V_per_m2": -8.73, "asymmetry": 0.49, "isotope": "137Ba", "quadrupole_coupling_size_MHz": 49.8, "highest_NQR_line_MHz": 25.9}, "Ba3": {"Vzz_1e21_V_per_m2": -16.2, "asymmetry": 0.27, "isotope": "137Ba", "quadrupole_coupling_size_MHz": 92.4, "highest_NQR_line_MHz": 46.7}, "Cd": {"Vzz_1e21_V_per_m2": 2.21, "asymmetry": 0.95}, "As1": {"Vzz_1e21_V_per_m2": 5.49, "asymmetry": 0.92, "Vzz_axis": "along b", "isotope": "75As", "quadrupole_coupling_size_MHz": 41.3, "highest_NQR_line_MHz": 23.4}, "As2": {"Vzz_1e21_V_per_m2": 27.6, "asymmetry": 0.74, "Vzz_axis": "towards a neighbouring As", "isotope": "75As", "quadrupole_coupling_size_MHz": 208, "highest_NQR_line_MHz": 113}, "O": {"Vzz_1e21_V_per_m2": 1.17, "asymmetry": 0.4, "isotope": "17O", "quadrupole_coupling_size_MHz": 0.726, "highest_NQR_line_MHz": 0.212}}}, "ground_state": {"method": "r²SCAN+rVV10", "program": "dft", "energy_above_hull_meV_per_atom": 0, "magnetic_order": "none"}, "notes_on_the_results": {"notes": ["By Löwdin's projections, As1's p orbital along the axis of Vzz holds 1.38 electrons, and the two across it 1.44 each on average; As2's p orbital along the axis of Vzz holds 0.97 electrons, and the two across it 1.43 each on average. These counts move charge from anions to cations, so they compare only between sites with like neighbours, and to about 0.03 electron. In our tests such counts followed large changes of a gradient, but not always those of about 10%.", "Where the asymmetry is near 1, Vzz's sign and axis say little.", "The remaining notes are on the crystal's structure and ground state.", "In r²SCAN+rVV10, a gap as narrow as this crystal's is often half the real one, or less."]}, "run_times": {"this_property": ["r²SCAN+rVV10 single point with electric field gradients (13 atoms, 135 k-points): 9 s on 16 vCPUs (AMD EPYC).", "r²SCAN+rVV10 single point (13 atoms, 135 k-points): 15 s on 16 vCPUs (AMD EPYC).", "Together these used 6.4 vCPU-minutes."]}}